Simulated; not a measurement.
{"formula": "GdOsIrSi2", "space_group": "I-4m2", "property": "orbital make-up of the electronic states", "method": {"name": "r²SCAN, with Löwdin's projections of the states", "program": "our DFT code", "known_error": "In our tests on 61 crystals, our DFT code and VASP agreed within 0.05 eV on a centre and 1 point on a share nine times in ten, but another choice of orbitals often changes a share by 10 to 60% of itself, and typically moves a centre by 0.1 eV, or by 0.3 for an early metal's d and 0.7 for a metal's p."}, "notes": ["Our DFT code projects the states on free atoms' orbitals, made orthogonal by Löwdin's method, and our own script averages over energy, so counts and shares are approximate.", "A shell's centre is the mean energy of the middle 80% of its filled states, over all its element's atoms, and its marks are the means around their 10% and 90% points. Its count includes its share of the bonds, so a formally empty shell has one too.", "r²SCAN puts Gd's filled 4f states about 3 eV too high, and its empty ones too low.", "Energies are from the Fermi level, and states are counted down to −12 eV, or −17 for Gd 5d and Si 3p. A shell may have gaps between its marks, so its centre is a mean and needn't be a level. Weight in a distant band can pull a mark far out, and the centre too.", "Densities of states are of both spins, and are converged to about 5%, except beside narrow peaks and in dips. Those at the Fermi level are averaged over about 0.1 eV, so beside a steep edge they take in its tail.", "The rest of the states lies in shells that aren't named, such as most elements' outer s, or in no orbital, as between the atoms. Most metals' empty p shells aren't projected on, so their neighbours' counts and shares take in part of that weight.", "The d shell of Gd is wide enough to take in part of the neighbours' states, so its weight in the filled states and at the Fermi level can be too high.", "The remaining notes are on the crystal's structure and ground state.", "r²SCAN can choose the wrong magnetic order in a metal."], "values": {"filled_shells": {"Gd 5d": {"electrons_per_atom": 2.2, "centre_eV": -3.09, "lower_mark_eV": -8.3, "upper_mark_eV": -0.4}, "Gd 4f": {"electrons_per_atom": 7.1, "centre_eV": -5.13, "lower_mark_eV": -5.2, "upper_mark_eV": -5.0}, "Os 5d": {"electrons_per_atom": 7.2, "centre_eV": -2.84, "lower_mark_eV": -5.9, "upper_mark_eV": -0.9}, "Ir 5d": {"electrons_per_atom": 8.1, "centre_eV": -3.55, "lower_mark_eV": -6.1, "upper_mark_eV": -1.4}, "Si 3p": {"electrons_per_atom": 2.8, "centre_eV": -4.24, "lower_mark_eV": -7.0, "upper_mark_eV": -1.5}}, "states_at_the_fermi_level_per_eV_per_atom": 0.31, "mean_states_per_eV_per_atom_in_ranges_from_the_fermi_level": {"−1.5 to 0 eV": 0.56, "−0.3 to 0 eV": 0.36, "0 to 0.3 eV": 0.29, "0 to 1.5 eV": 0.32}, "shares_at_the_fermi_level_percent": {"Gd 5d": 28, "Os 5d": 23, "Si 3p": 15, "Ir 5d": 13, "Gd 4f": 3, "the rest": 18}, "states_at_the_fermi_level_per_eV_per_atom_of_its_element": {"Gd 5d": 0.42, "Gd 4f": 0.042, "Os 5d": 0.35, "Ir 5d": 0.2, "Si 3p": 0.12}}, "structure": {"cell": {"a": 4.136, "c": 9.777}, "sites": [["Gd", "2a", 0, 0, 0], ["Os", "2c", 0, 0.5, 0.25], ["Ir", "2d", 0, 0.5, 0.75], ["Si", "4e", 0, 0, 0.3723]], "relaxed_in": "r²SCAN", "starting_structure": "a calculated one from the Open Quantum Materials Database"}, "ground_state": {"method": "r²SCAN", "program": "our DFT code", "energy_above_hull_meV_per_atom": 0, "magnetic_order": "antiferromagnetic"}, "notes_on_the_results": {"notes": ["Within 1.5 eV of the Fermi level the density of states, per eV and atom and averaged over about 0.1 eV, is highest (0.96) at −1.30 eV. Within 1.5 eV of the Fermi level it is lowest (0.26) at +0.45 eV.", "These states are calculated without spin–orbit coupling, which would split Gd 4f, Ir 5d and Os 5d."]}, "run_times": {"this_property": ["Our DFT code, r²SCAN single point with density of states (10 atoms, 9×9×9 k-mesh, 17×17×17 k-mesh for the density of states, spin-polarised): 6.2 min on 16 vCPUs (AMD EPYC)."]}}